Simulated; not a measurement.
{"formula": "Na2ScPuS4", "space_group": "P2/m", "property": "electric field gradients and quadrupole couplings", "method": {"name": "r²SCAN", "program": "dft", "known_error": "In our tests on 74 crystals, none a known magnet or with a U, 83 quadrupole couplings lay typically 10% from the measured ones, but small ones can be far off, and in four salts with nearly degenerate d orbitals Fe's Mössbauer splittings were mostly 1.6 to 3 times too large."}, "notes": ["The gradients are for atoms at rest. Vzz is the tensor's principal value of largest size. A coupling is the size of eQVzz/h, for the isotope's tabulated quadrupole moment Q (Stone, IAEA, INDC(NDS)-0833, 2021). A site's number counts its element's sites in the structure's order.", "Spin–orbit coupling is left out, which can move the gradients at and beside Pu. In our tests it moved some heavy elements' by next to nothing, and Bi's in Bi₂Se₃ by over half.", "The gradients are those of the magnetic state, whose order, uneven filling of the orbitals or slight distortion can give a site a gradient or an asymmetry that the structure's symmetry forbids. Where it makes a site's atoms differ, the largest is given. An NQR line leaves out the hyperfine field of that order, which would split it.", "The remaining notes are on the crystal's structure and ground state.", "A partly filled 5f shell has several states in r²SCAN, and a calculation can end in one that is up to 0.1 eV per atom above the lowest, with another gap and another ranking of the magnetic orders.", "r²SCAN puts the filled 5f levels of plutonium too high and the empty ones too low, so the real gap may be much wider than r²SCAN's.", "With spin–orbit coupling a gap in r²SCAN is usually too narrow, so it needn't be nearer the real one than the gap without.", "r²SCAN can choose the wrong magnetic order, or give one to a crystal that really has none."], "caution": "Some of these results are doubtful; see the notes after them.", "values": {"sites": {"Na1": {"Vzz_1e21_V_per_m2": -0.28, "asymmetry": 0.5, "Vzz_axis": "at 42° to its shortest bond (to S)", "isotope": "23Na", "quadrupole_coupling_size_MHz": 0.709, "highest_NQR_line_MHz": 0.369}, "Na2": {"Vzz_1e21_V_per_m2": -0.186, "asymmetry": 0.09, "Vzz_axis": "at 41° to its shortest bond (to S)", "isotope": "23Na", "quadrupole_coupling_size_MHz": 0.469, "highest_NQR_line_MHz": 0.235}, "Sc": {"Vzz_1e21_V_per_m2": 0.79, "asymmetry": 0.82, "isotope": "45Sc", "quadrupole_coupling_size_MHz": 4.19, "highest_NQR_line_MHz": 0.834}, "Pu": {"Vzz_1e21_V_per_m2": null}, "S1": {"Vzz_1e21_V_per_m2": -2.64, "asymmetry": 0.41, "isotope": "33S", "quadrupole_coupling_size_MHz": 4.43, "highest_NQR_line_MHz": 2.28}, "S2": {"Vzz_1e21_V_per_m2": 2.0, "asymmetry": 0.33, "isotope": "33S", "quadrupole_coupling_size_MHz": 3.36, "highest_NQR_line_MHz": 1.71}}}, "structure": {"cell": {"a": 6.84, "b": 3.914, "c": 6.952, "beta": 108.86}, "sites": [["Na", "1a", 0, 0, 0], ["Na", "1e", 0.5, 0.5, 0], ["Sc", "1f", 0, 0.5, 0.5], ["Pu", "1g", 0.5, 0, 0.5], ["S", "2m", 0.2253, 0, 0.7199], ["S", "2n", 0.2395, 0.5, 0.2727]], "relaxed_in": "r²SCAN", "starting_structure": "a calculated one from the Alexandria database"}, "ground_state": {"method": "r²SCAN", "program": "dft", "energy_above_hull_meV_per_atom": 22, "magnetic_order": "antiferromagnetic"}, "notes_on_the_results": {"notes": ["In 10²¹ V/m², Vzz comes out as +16.9 (asymmetry 0.09) at Pu. That isn't given as a value, since the f shell may be partly filled, and this calculation can't be relied on for which of its orbitals are filled.", "Where the asymmetry is near 1, Vzz's sign and axis say little.", "The remaining notes are on the crystal's structure and ground state.", "The ground state's moments on plutonium are the spins alone, without the orbital moments that spin–orbit coupling brings. The real moments on plutonium, and their order, may be quite different, or they may vanish."]}, "run_times": {"this_property": ["r²SCAN single point with electric field gradients (16 atoms, 120 k-points, spin-polarised): 45 s on 16 vCPUs (Intel Xeon)."]}}